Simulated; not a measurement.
{"formula": "BeP2", "space_group": "C2/c", "property": "thermal expansion", "method": {"name": "the quasi-harmonic approximation to first order (Grüneisen's relation), by finite displacements in r²SCAN", "program": "The DFT code for the forces and stresses, with our own scripts for the phonons and their sums", "known_error": "In our test of r²SCAN on 31 insulators without moments, mostly simple and all bonded in three dimensions, the mean coefficient near 300 K was typically 9% from the measured one, and nine in ten were within 20%, while the seven whose axes were compared, all uniaxial, were typically 1 × 10⁻⁶/K off along an axis and 4 at worst, which a crystal that expands more may exceed."}, "notes": ["The phonons are frozen waves at 3 special wavevectors, in supercells of up to 96 atoms, with the crystal pulled and pushed by up to 0.8%.", "The modes and the stiffness are kept as at 0 K, so above 300 K a real crystal's coefficient usually rises further than these do.", "The full quasi-harmonic approximation, which lets the crystal soften as it swells and here, as a simplification, takes each frequency as a straight line in the strain, tends to overshoot in insulators.", "The listed modes are at the volume of 0 K, and their Grüneisen parameters are for pressure from all sides. A single mode's is less sure than a group's, above all at a low frequency.", "Left out are defects, melting and other changes of phase, and any anharmonicity beyond the modes' shift with strain.", "A mean coefficient is over the directions, and at one temperature unless a range is named. The bulk moduli are Reuss's bound. Those at 0 and 300 K are the static lattice's at those temperatures' volumes, so they have only the softening that comes from swelling. The modes are grouped by frequency, and their Grüneisen parameters are weighted by heat capacity. Those, the thermal pressures and any compliances are at the volume of 0 K with zero-point motion, and the mean coefficient is the thermal pressure over three times the modulus there.", "Wavevectors q are in the reciprocal axes of the conventional cell."], "values": {"mean_linear_expansion_at_300_K_1e-6_per_K": 5.1, "expansion_by_axis_at_300_K_1e-6_per_K": {"a": 5.3, "b": 5.3, "c": 4.7}, "principal_expansions_at_300_K_1e-6_per_K": [4.7, 5.3, 5.3], "mean_linear_expansion_by_temperature_1e-6_per_K": {"100 K": 0.7, "200 K": 3.2, "300 K": 5.1, "400 K": 6.2, "500 K": 6.8, "700 K": 7.4, "1000 K": 7.7, "1300 K": 7.9}, "mean_linear_expansion_from_300_to_1000_K_1e-6_per_K": 7.0, "fully_quasi_harmonic_expansion_at_300_K_1e-6_per_K": 5.2, "mean_gruneisen_parameter_at_300_K": 0.74, "mean_frequency_by_third_of_the_modes_cm-1": {"lowest": 194, "middle": 400, "highest": 593}, "gruneisen_parameter_by_third_of_the_modes": {"lowest": 0.2, "middle": 0.9, "highest": 1.5}, "part_of_mean_expansion_by_third_of_the_modes_1e-6_per_K": {"lowest": 0.5, "middle": 2.1, "highest": 2.5}, "thermal_pressure_at_300_K_MPa_per_K": 1.4, "zero_point_swelling_percent_of_volume": 0.87, "volume_at_300_K_Å3_per_atom": 15.95, "density_at_300_K_g_per_cm3": 2.46, "static_bulk_modulus_GPa": 95, "bulk_modulus_at_0_K_GPa": 92, "bulk_modulus_at_300_K_GPa": 91, "heat_capacity_at_constant_pressure_at_300_K_J_per_K_mol_atoms": 18.3, "specific_heat_at_300_K_J_per_g_K": 0.776, "calculated_wavevectors": [{"at": "q = (0, 0, 1/4)", "percent_of_zone": 25.0, "modes_as_cm-1_and_gruneisen_parameter": [[65, 0.7], [65, 0.7], [91, 1.1], [141, -0.4], [146, -0.3], [147, -0.2], [148, -0.1], [155, -0.2], [161, -0.2], [163, 0.1], [164, 0.0], [178, -0.01], [178, -0.11], [186, 0.03], [189, -0.01], [210, -0.29], [211, -0.33], [218, -0.23], [221, -0.25], [227, 0.43], [242, 0.08], [250, 0.05], [251, 0.18], [268, 0.37], [283, 0.33], [287, 0.21], [308, 0.88], [309, 0.91], [361, 0.85], [367, 0.8], [384, 0.95], [388, 0.87], [404, 0.99], [406, 1.04], [418, 0.88], [425, 1.02], [428, 0.85], [431, 0.87], [443, 1.1], [448, 1.0], [449, 1.02], [459, 1.22], [460, 1.24], [462, 1.23], [463, 1.18], [465, 1.2], [466, 1.19], [479, 0.98], [542, 1.84], [543, 1.7], [547, 1.67], [547, 1.74], [551, 1.69], [551, 1.64], [553, 1.64], [553, 1.63], [582, 1.54], [584, 1.52], [586, 1.52], [586, 1.54], [601, 1.33], [606, 1.35], [608, 1.31], [614, 1.31], [631, 1.27], [635, 1.27], [635, 1.33], [638, 1.32], [651, 1.28], [653, 1.26], [655, 1.23], [656, 1.24]]}, {"at": "q = (1/2, 1/2, −1/4)", "percent_of_zone": 50.0, "modes_as_cm-1_and_gruneisen_parameter": [[106, 0.2], [118, 0.0], [119, 0.1], [127, 0.5], [140, -0.1], [152, 0.2], [157, -0.1], [170, -0.23], [175, -0.22], [190, 0.69], [192, 0.04], [199, 0.36], [201, 0.04], [203, 0.1], [213, -0.07], [216, 0.07], [218, -0.03], [229, 0.27], [233, 0.44], [242, 0.23], [258, 0.29], [260, 0.31], [261, 0.47], [273, 0.3], [276, 0.31], [289, 0.62], [301, 0.47], [318, 0.81], [326, 0.78], [338, 0.75], [353, 0.77], [362, 0.69], [395, 0.89], [396, 0.89], [400, 0.86], [405, 0.96], [416, 1.08], [422, 1.04], [438, 1.11], [443, 1.1], [454, 1.15], [456, 1.12], [458, 1.15], [466, 1.19], [467, 1.16], [469, 1.13], [471, 1.15], [474, 1.14], [538, 1.79], [539, 1.8], [545, 1.61], [553, 1.67], [557, 1.58], [557, 1.75], [561, 1.54], [564, 1.52], [568, 1.64], [570, 1.66], [576, 1.49], [585, 1.4], [589, 1.5], [596, 1.39], [597, 1.38], [604, 1.39], [623, 1.34], [624, 1.34], [642, 1.3], [643, 1.27], [649, 1.28], [653, 1.27], [655, 1.22], [661, 1.23]]}, {"at": "q = (1, 0, −1/4)", "percent_of_zone": 25.0, "modes_as_cm-1_and_gruneisen_parameter": [[153, 0.2], [154, 0.2], [157, 0.1], [161, 0.2], [163, 0.3], [167, 0.3], [168, 0.2], [170, 0.26], [185, 0.09], [189, 0.13], [199, 0.14], [204, 0.43], [204, 0.15], [216, 0.29], [223, 0.51], [224, 0.68], [238, 0.4], [254, 0.59], [256, 0.25], [257, 0.63], [258, 0.59], [273, 0.73], [281, 0.35], [286, 0.4], [289, 0.47], [292, 0.44], [296, 0.49], [301, 0.2], [302, 0.75], [303, 0.23], [314, 0.72], [319, 0.83], [381, 0.99], [383, 0.97], [395, 0.93], [397, 0.96], [406, 0.96], [410, 0.99], [435, 1.06], [439, 1.08], [449, 1.01], [456, 1.0], [460, 1.21], [465, 1.26], [468, 1.14], [471, 1.13], [475, 1.13], [477, 1.13], [536, 1.71], [539, 1.72], [546, 1.67], [550, 1.68], [555, 1.69], [559, 1.56], [560, 1.63], [563, 1.54], [566, 1.54], [568, 1.53], [569, 1.59], [572, 1.58], [579, 1.54], [580, 1.53], [583, 1.48], [584, 1.51], [620, 1.4], [625, 1.42], [634, 1.27], [645, 1.27], [645, 1.26], [655, 1.27], [661, 1.19], [665, 1.22]]}]}, "measured": ["Measured on BeP2 (phase not stated): density 2.49 g/cm³."], "structure": {"cell": {"a": 10.041, "b": 10.04, "c": 7.923, "beta": 108.42}, "sites": [["Be", "8f", 0.0835, 0.1864, 0.0765], ["Be", "8f", 0.1703, 0.4394, 0.4269], ["P", "4e", 0, 0.067, 0.25], ["P", "4e", 0, 0.5578, 0.25], ["P", "8f", 0.0807, 0.312, 0.5796], ["P", "8f", 0.1659, 0.064, 0.9158], ["P", "8f", 0.2462, 0.3122, 0.2531]], "relaxed_in": "r²SCAN", "starting_structure": "a calculated one from the Materials Project"}, "ground_state": {"method": "r²SCAN", "program": "dft", "energy_above_hull_meV_per_atom": 0, "magnetic_order": "none"}, "notes_on_the_results": {"notes": ["As a check, a set that samples the zone more coarsely (one special wavevector, in a supercell of 48 atoms) gives a mean coefficient of 5.2 × 10⁻⁶/K and a mean Grüneisen parameter of 0.75, both at 300 K. In one direction the two sets' coefficients differ by up to 0.3 × 10⁻⁶/K. Both sets were chosen by the learned potentials PET-OMAD and PET-MAD, which give 4.6 and 5.0 × 10⁻⁶/K for the mean coefficient at 300 K, on structures that the potentials relaxed and DFT didn't.", "In the coarser set of wavevectors, the Grüneisen parameters of the groups of modes differ by up to 0.02, and their mean frequencies by up to 1%.", "Modes with a negative Grüneisen parameter cancel 2% of what the rest adds to the mean coefficient. In the coarser set that share is 2%.", "In so low a symmetry the expansion's principal directions needn't be the cell's axes. That of the lowest coefficient lies at 86° to a, 90° to b and 15° to c, and that of the highest at 4° to a, 90° to b and 75° to c. At the rate that holds at 300 K, β changes by +0.01° for each 1000 K.", "In DFT the crystal has no imaginary mode at the wavevectors that were calculated for these numbers, near the volume that zero-point motion gives it. It is stable throughout the zone in the learned potentials PET-OMAD, PET-MAD and PET-OMat, on structures that the potentials relaxed and DFT didn't.", "A separate calculation of its harmonic spectrum, by frozen waves, found no imaginary mode at its own wavevectors.", "The remaining notes are on the crystal's structure and ground state.", "At its size, the gap in r²SCAN is typically 20 to 40% too narrow, by our tests, and can be under half the real one."]}, "run_times": {"this_property": ["The learned potential PET-OMAD, relaxation, and quasi-harmonic phonons in supercells (24-atom unit cell): 5.4 min on 16 vCPUs (AMD EPYC).", "The learned potential PET-MAD, relaxation, and quasi-harmonic phonons in supercells (24-atom unit cell): 5.2 min on 16 vCPUs (AMD EPYC).", "The learned potential PET-OMat, relaxation, and quasi-harmonic phonons in supercells (24-atom unit cell): 5.5 min on 16 vCPUs (AMD EPYC).", "r²SCAN single point, 954 runs: from 4 s (24 atoms, 60 k-points) to 51 s (96 atoms, 20 k-points) on 16 vCPUs (AMD EPYC), summing to 7.7 h.", "Together these used 128 vCPU-hours."]}}